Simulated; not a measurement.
{"series": "A film of polar (Pca2₁) ZrO₂, at the polar bulk's lattice, between Ru(0001) electrodes", "what_changes": "the film's orientation", "about": "These values are gathered from the members' own records, and the series may have further members that aren't given here. A pair of members is compared in the methods that have both. The methods disagree on it if two put it in opposite orders, each by more than any stated margin, and it's otherwise too close to tell if one is within that margin. Signs are counted likewise. A percentage is null where the mean size is within the margin. Agreement between methods doesn't show that they're right.", "quantities": [{"quantity": "the electron barrier at the top electrode, with the polarisation pointing towards it, with HSE06's band edges, in eV", "methods_and_checks": ["Each is a shorted, periodic stack at 0 K, relaxed in r²SCAN+rVV10 in VASP from one domain, with interfaces that the learned potential PET-MAD proposed. The other methods are single points on that structure. The electrodes are strained onto the film, by amounts and in cells that can differ between members. An alloy is one ordered arrangement. A stack with an electrode of pure Fe, Co or Ni has collinear spin, and any other has no spin, even if it's magnetic. A barrier is the distance from the Fermi level to the film's band edge, extrapolated to its outermost cations along the straight line of the electrostatic potential at its middle's atoms, whose slope is the field. In a polar (001) fluorite that line is fitted with a tail from each face, which falls to 31% a plane, so its field is the one that the middle would have without the faces' distortions. The values with HSE06's edges are r²SCAN+rVV10's, moved by HSE06's shift of the edge in the film's bulk, so for one bulk their changes are r²SCAN+rVV10's own. These ideal interfaces miss our marks against measured ones, which are rough, oxidised and full of defects. Our 52 barriers with HSE06's edges are a mean of 0.6 eV (28%) off, counting three that we couldn't calculate as wholly wrong, and their changes between electrodes 0.47 eV (94%), with 71% of signs right. In GaN the Fermi level always came out too near the valence band, by up to 1.2 eV. In our own tests, HSE06 in the whole stack differed from its edges alone by a mean of 0.15 eV, and by up to 0.7 (25%). An electrode twice as thick moved two stacks' barriers by up to 0.07 eV (3%), and Quantum ESPRESSO matched VASP's PBEsol barriers to a mean of 0.01 eV (under 1%). Faces of nearly the same energy can have very different barriers, and the search can miss a lower one. Between HfO₂, Hf₀.₅Zr₀.₅O₂ and ZrO₂ on one electrode, beyond the usual shift between those films, 30% of the barriers differed by over 0.25 eV (14% of their mean), and the worst by 2.5 eV, which can reverse the change on switching. So such a difference may come from the face that was found, and not from the film or electrode."], "members": [{"member": "(001), 8 cation planes thick", "note": "Its cell has 80 Å², with an electrode strained by up to 5%.", "HSE06's edges on r²SCAN+rVV10's line-up": 2.76}, {"member": "(111), 6 cation planes thick", "note": "Its cell has 46 Å², with an electrode strained by up to 3%.", "HSE06's edges on r²SCAN+rVV10's line-up": 2.27}]}, {"quantity": "the electron barrier at the top electrode, with the polarisation pointing towards it, in eV", "methods_and_checks": ["Each is a shorted, periodic stack at 0 K, relaxed in r²SCAN+rVV10 in VASP from one domain, with interfaces that the learned potential PET-MAD proposed. The other methods are single points on that structure. The electrodes are strained onto the film, by amounts and in cells that can differ between members. An alloy is one ordered arrangement. A stack with an electrode of pure Fe, Co or Ni has collinear spin, and any other has no spin, even if it's magnetic. A barrier is the distance from the Fermi level to the film's band edge, extrapolated to its outermost cations along the straight line of the electrostatic potential at its middle's atoms, whose slope is the field. In a polar (001) fluorite that line is fitted with a tail from each face, which falls to 31% a plane, so its field is the one that the middle would have without the faces' distortions. These ideal interfaces miss our marks against measured ones, which are rough, oxidised and full of defects. Our 52 barriers with HSE06's edges are a mean of 0.6 eV (28%) off, counting three that we couldn't calculate as wholly wrong, and their changes between electrodes 0.47 eV (94%), with 71% of signs right. In GaN the Fermi level always came out too near the valence band, by up to 1.2 eV. In our own tests, HSE06 in the whole stack differed from its edges alone by a mean of 0.15 eV, and by up to 0.7 (25%). An electrode twice as thick moved two stacks' barriers by up to 0.07 eV (3%), and Quantum ESPRESSO matched VASP's PBEsol barriers to a mean of 0.01 eV (under 1%). Faces of nearly the same energy can have very different barriers, and the search can miss a lower one. Between HfO₂, Hf₀.₅Zr₀.₅O₂ and ZrO₂ on one electrode, beyond the usual shift between those films, 30% of the barriers differed by over 0.25 eV (14% of their mean), and the worst by 2.5 eV, which can reverse the change on switching. So such a difference may come from the face that was found, and not from the film or electrode."], "members": [{"member": "(001), 8 cation planes thick", "note": "Its cell has 80 Å², with an electrode strained by up to 5%.", "r²SCAN+rVV10": 2.35, "PBEsol": 2.05, "LDA": 2.0, "RPBE": 2.11, "TASK": 2.73}, {"member": "(111), 6 cation planes thick", "note": "Its cell has 46 Å², with an electrode strained by up to 3%.", "r²SCAN+rVV10": 1.86, "PBEsol": 1.58, "LDA": 1.53, "RPBE": 1.64, "TASK": 2.21}], "agreement": {"margin": 0.05, "all methods": {"on_each_member's_sign": {"agree": 2, "disagree": 0}, "on_each_pair's_order": {"agree": 1, "disagree": 0}}, "PBEsol against r²SCAN+rVV10": {"on_each_member's_sign": {"agree": 2, "disagree": 0}, "on_each_pair's_order": {"agree": 1, "disagree": 0}, "mean_difference": -0.29, "mean_absolute_difference_as_percent_of_the_mean_size": 13.8, "mean_absolute_difference_in_changes_between_members_as_percent_of_their_mean_size": 4.1}, "LDA against r²SCAN+rVV10": {"on_each_member's_sign": {"agree": 2, "disagree": 0}, "on_each_pair's_order": {"agree": 1, "disagree": 0}, "mean_difference": -0.34, "mean_absolute_difference_as_percent_of_the_mean_size": 16.2, "mean_absolute_difference_in_changes_between_members_as_percent_of_their_mean_size": 4.1}, "RPBE against r²SCAN+rVV10": {"on_each_member's_sign": {"agree": 2, "disagree": 0}, "on_each_pair's_order": {"agree": 1, "disagree": 0}, "mean_difference": -0.23, "mean_absolute_difference_as_percent_of_the_mean_size": 10.9, "mean_absolute_difference_in_changes_between_members_as_percent_of_their_mean_size": 4.1}, "TASK against r²SCAN+rVV10": {"on_each_member's_sign": {"agree": 2, "disagree": 0}, "on_each_pair's_order": {"agree": 1, "disagree": 0}, "mean_difference": 0.365, "mean_absolute_difference_as_percent_of_the_mean_size": 17.3, "mean_absolute_difference_in_changes_between_members_as_percent_of_their_mean_size": 6.1}}}, {"quantity": "the electron barrier at the top electrode, with the polarisation pointing away from it, with HSE06's band edges, in eV", "methods_and_checks": ["Each is a shorted, periodic stack at 0 K, relaxed in r²SCAN+rVV10 in VASP from one domain, with interfaces that the learned potential PET-MAD proposed. The other methods are single points on that structure. The electrodes are strained onto the film, by amounts and in cells that can differ between members. An alloy is one ordered arrangement. A stack with an electrode of pure Fe, Co or Ni has collinear spin, and any other has no spin, even if it's magnetic. A barrier is the distance from the Fermi level to the film's band edge, extrapolated to its outermost cations along the straight line of the electrostatic potential at its middle's atoms, whose slope is the field. In a polar (001) fluorite that line is fitted with a tail from each face, which falls to 31% a plane, so its field is the one that the middle would have without the faces' distortions. The values with HSE06's edges are r²SCAN+rVV10's, moved by HSE06's shift of the edge in the film's bulk, so for one bulk their changes are r²SCAN+rVV10's own. These ideal interfaces miss our marks against measured ones, which are rough, oxidised and full of defects. Our 52 barriers with HSE06's edges are a mean of 0.6 eV (28%) off, counting three that we couldn't calculate as wholly wrong, and their changes between electrodes 0.47 eV (94%), with 71% of signs right. In GaN the Fermi level always came out too near the valence band, by up to 1.2 eV. In our own tests, HSE06 in the whole stack differed from its edges alone by a mean of 0.15 eV, and by up to 0.7 (25%). An electrode twice as thick moved two stacks' barriers by up to 0.07 eV (3%), and Quantum ESPRESSO matched VASP's PBEsol barriers to a mean of 0.01 eV (under 1%). Faces of nearly the same energy can have very different barriers, and the search can miss a lower one. Between HfO₂, Hf₀.₅Zr₀.₅O₂ and ZrO₂ on one electrode, beyond the usual shift between those films, 30% of the barriers differed by over 0.25 eV (14% of their mean), and the worst by 2.5 eV, which can reverse the change on switching. So such a difference may come from the face that was found, and not from the film or electrode."], "members": [{"member": "(001), 8 cation planes thick", "note": "Its cell has 80 Å², with an electrode strained by up to 5%.", "HSE06's edges on r²SCAN+rVV10's line-up": 2.29}, {"member": "(111), 6 cation planes thick", "note": "Its cell has 46 Å², with an electrode strained by up to 3%.", "HSE06's edges on r²SCAN+rVV10's line-up": 2.04}]}, {"quantity": "the electron barrier at the top electrode, with the polarisation pointing away from it, in eV", "methods_and_checks": ["Each is a shorted, periodic stack at 0 K, relaxed in r²SCAN+rVV10 in VASP from one domain, with interfaces that the learned potential PET-MAD proposed. The other methods are single points on that structure. The electrodes are strained onto the film, by amounts and in cells that can differ between members. An alloy is one ordered arrangement. A stack with an electrode of pure Fe, Co or Ni has collinear spin, and any other has no spin, even if it's magnetic. A barrier is the distance from the Fermi level to the film's band edge, extrapolated to its outermost cations along the straight line of the electrostatic potential at its middle's atoms, whose slope is the field. In a polar (001) fluorite that line is fitted with a tail from each face, which falls to 31% a plane, so its field is the one that the middle would have without the faces' distortions. These ideal interfaces miss our marks against measured ones, which are rough, oxidised and full of defects. Our 52 barriers with HSE06's edges are a mean of 0.6 eV (28%) off, counting three that we couldn't calculate as wholly wrong, and their changes between electrodes 0.47 eV (94%), with 71% of signs right. In GaN the Fermi level always came out too near the valence band, by up to 1.2 eV. In our own tests, HSE06 in the whole stack differed from its edges alone by a mean of 0.15 eV, and by up to 0.7 (25%). An electrode twice as thick moved two stacks' barriers by up to 0.07 eV (3%), and Quantum ESPRESSO matched VASP's PBEsol barriers to a mean of 0.01 eV (under 1%). Faces of nearly the same energy can have very different barriers, and the search can miss a lower one. Between HfO₂, Hf₀.₅Zr₀.₅O₂ and ZrO₂ on one electrode, beyond the usual shift between those films, 30% of the barriers differed by over 0.25 eV (14% of their mean), and the worst by 2.5 eV, which can reverse the change on switching. So such a difference may come from the face that was found, and not from the film or electrode."], "members": [{"member": "(001), 8 cation planes thick", "note": "Its cell has 80 Å², with an electrode strained by up to 5%.", "r²SCAN+rVV10": 1.88, "PBEsol": 1.61, "LDA": 1.57, "RPBE": 1.66, "TASK": 2.2}, {"member": "(111), 6 cation planes thick", "note": "Its cell has 46 Å², with an electrode strained by up to 3%.", "r²SCAN+rVV10": 1.63, "PBEsol": 1.38, "LDA": 1.34, "RPBE": 1.44, "TASK": 1.96}], "agreement": {"margin": 0.05, "all methods": {"on_each_member's_sign": {"agree": 2, "disagree": 0}, "on_each_pair's_order": {"agree": 1, "disagree": 0}}, "PBEsol against r²SCAN+rVV10": {"on_each_member's_sign": {"agree": 2, "disagree": 0}, "on_each_pair's_order": {"agree": 1, "disagree": 0}, "mean_difference": -0.26, "mean_absolute_difference_as_percent_of_the_mean_size": 14.8, "mean_absolute_difference_in_changes_between_members_as_percent_of_their_mean_size": 8.0}, "LDA against r²SCAN+rVV10": {"on_each_member's_sign": {"agree": 2, "disagree": 0}, "on_each_pair's_order": {"agree": 1, "disagree": 0}, "mean_difference": -0.3, "mean_absolute_difference_as_percent_of_the_mean_size": 17.1, "mean_absolute_difference_in_changes_between_members_as_percent_of_their_mean_size": 8.0}, "RPBE against r²SCAN+rVV10": {"on_each_member's_sign": {"agree": 2, "disagree": 0}, "on_each_pair's_order": {"agree": 1, "disagree": 0}, "mean_difference": -0.205, "mean_absolute_difference_as_percent_of_the_mean_size": 11.7, "mean_absolute_difference_in_changes_between_members_as_percent_of_their_mean_size": 12.0}, "TASK against r²SCAN+rVV10": {"on_each_member's_sign": {"agree": 2, "disagree": 0}, "on_each_pair's_order": {"agree": 1, "disagree": 0}, "mean_difference": 0.325, "mean_absolute_difference_as_percent_of_the_mean_size": 18.5, "mean_absolute_difference_in_changes_between_members_as_percent_of_their_mean_size": 4.0}}}, {"quantity": "the upward polarisation in the film's middle, as a share of the bulk's at the same strain, after relaxing from the upward state", "methods_and_checks": ["Each is a shorted, periodic stack at 0 K, relaxed in r²SCAN+rVV10 in VASP from one domain, with interfaces that the learned potential PET-MAD proposed. The other methods are single points on that structure. The electrodes are strained onto the film, by amounts and in cells that can differ between members. An alloy is one ordered arrangement. A stack with an electrode of pure Fe, Co or Ni has collinear spin, and any other has no spin, even if it's magnetic. The barriers' changes on switching also miss our mark. Eight are a mean of 0.7 eV (130%) from measured ones, which is worse than guessing no change. SrRuO₃'s screening length on BaTiO₃ is 2.1 and 3.4 times two measured ones. An electrode twice as thick moved two stacks' changes by 0.05 eV (14 and 10%). Faces of nearly the same energy can have very different barriers, and the search can miss a lower one. Between HfO₂, Hf₀.₅Zr₀.₅O₂ and ZrO₂ on one electrode, beyond the usual shift between those films, 30% of the barriers differed by over 0.25 eV (14% of their mean), and the worst by 2.5 eV, which can reverse the change on switching. So such a difference may come from the face that was found, and not from the film or electrode."], "members": [{"member": "(001), 8 cation planes thick", "note": "Its cell has 80 Å², with an electrode strained by up to 5%.", "r²SCAN+rVV10": 1.09}, {"member": "(111), 6 cation planes thick", "note": "Its cell has 46 Å², with an electrode strained by up to 3%.", "r²SCAN+rVV10": 1.12}]}, {"quantity": "the top electrode's electron barrier with the polarisation pointing away from it, less that with it pointing towards it, in eV", "methods_and_checks": ["Each is a shorted, periodic stack at 0 K, relaxed in r²SCAN+rVV10 in VASP from one domain, with interfaces that the learned potential PET-MAD proposed. The other methods are single points on that structure. The electrodes are strained onto the film, by amounts and in cells that can differ between members. An alloy is one ordered arrangement. A stack with an electrode of pure Fe, Co or Ni has collinear spin, and any other has no spin, even if it's magnetic. A barrier is the distance from the Fermi level to the film's band edge, extrapolated to its outermost cations along the straight line of the electrostatic potential at its middle's atoms, whose slope is the field. In a polar (001) fluorite that line is fitted with a tail from each face, which falls to 31% a plane, so its field is the one that the middle would have without the faces' distortions. A cubic electrode on a perovskite starts from one registry in both polarities, and otherwise each polarity has its own lowest interfaces. A change in their bonding can outweigh the imperfect screening, and reverse the sign. The barriers' changes on switching also miss our mark. Eight are a mean of 0.7 eV (130%) from measured ones, which is worse than guessing no change. SrRuO₃'s screening length on BaTiO₃ is 2.1 and 3.4 times two measured ones. An electrode twice as thick moved two stacks' changes by 0.05 eV (14 and 10%). Faces of nearly the same energy can have very different barriers, and the search can miss a lower one. Between HfO₂, Hf₀.₅Zr₀.₅O₂ and ZrO₂ on one electrode, beyond the usual shift between those films, 30% of the barriers differed by over 0.25 eV (14% of their mean), and the worst by 2.5 eV, which can reverse the change on switching. So such a difference may come from the face that was found, and not from the film or electrode."], "members": [{"member": "(001), 8 cation planes thick", "note": "Its cell has 80 Å², with an electrode strained by up to 5%.", "r²SCAN+rVV10": -0.47, "PBEsol": -0.44, "LDA": -0.43, "RPBE": -0.45, "TASK": -0.53}, {"member": "(111), 6 cation planes thick", "note": "Its cell has 46 Å², with an electrode strained by up to 3%.", "r²SCAN+rVV10": -0.23, "PBEsol": -0.19, "LDA": -0.2, "RPBE": -0.2, "TASK": -0.24}], "agreement": {"margin": 0.05, "all methods": {"on_each_member's_sign": {"agree": 2, "disagree": 0}, "on_each_pair's_order": {"agree": 1, "disagree": 0}}, "PBEsol against r²SCAN+rVV10": {"on_each_member's_sign": {"agree": 2, "disagree": 0}, "on_each_pair's_order": {"agree": 1, "disagree": 0}, "mean_difference": 0.035, "mean_absolute_difference_as_percent_of_the_mean_size": 10.0, "mean_absolute_difference_in_changes_between_members_as_percent_of_their_mean_size": 4.2}, "LDA against r²SCAN+rVV10": {"on_each_member's_sign": {"agree": 2, "disagree": 0}, "on_each_pair's_order": {"agree": 1, "disagree": 0}, "mean_difference": 0.035, "mean_absolute_difference_as_percent_of_the_mean_size": 10.0, "mean_absolute_difference_in_changes_between_members_as_percent_of_their_mean_size": 4.2}, "RPBE against r²SCAN+rVV10": {"on_each_member's_sign": {"agree": 2, "disagree": 0}, "on_each_pair's_order": {"agree": 1, "disagree": 0}, "mean_difference": 0.025, "mean_absolute_difference_as_percent_of_the_mean_size": 7.1, "mean_absolute_difference_in_changes_between_members_as_percent_of_their_mean_size": 4.2}, "TASK against r²SCAN+rVV10": {"on_each_member's_sign": {"agree": 2, "disagree": 0}, "on_each_pair's_order": {"agree": 1, "disagree": 0}, "mean_difference": -0.035, "mean_absolute_difference_as_percent_of_the_mean_size": 10.0, "mean_absolute_difference_in_changes_between_members_as_percent_of_their_mean_size": 20.8}}}, {"quantity": "the top electrode's effective screening length, in Å", "methods_and_checks": ["Each is a shorted, periodic stack at 0 K, relaxed in r²SCAN+rVV10 in VASP from one domain, with interfaces that the learned potential PET-MAD proposed. The other methods are single points on that structure. The electrodes are strained onto the film, by amounts and in cells that can differ between members. An alloy is one ordered arrangement. A stack with an electrode of pure Fe, Co or Ni has collinear spin, and any other has no spin, even if it's magnetic. A barrier is the distance from the Fermi level to the film's band edge, extrapolated to its outermost cations along the straight line of the electrostatic potential at its middle's atoms, whose slope is the field. In a polar (001) fluorite that line is fitted with a tail from each face, which falls to 31% a plane, so its field is the one that the middle would have without the faces' distortions. The effective screening length is ε₀ times the barrier's change on switching, over the displacement field's. A cubic electrode on a perovskite starts from one registry in both polarities, and otherwise each polarity has its own lowest interfaces. A change in their bonding can outweigh the imperfect screening, and reverse the sign. The barriers' changes on switching also miss our mark. Eight are a mean of 0.7 eV (130%) from measured ones, which is worse than guessing no change. SrRuO₃'s screening length on BaTiO₃ is 2.1 and 3.4 times two measured ones. An electrode twice as thick moved two stacks' changes by 0.05 eV (14 and 10%). Faces of nearly the same energy can have very different barriers, and the search can miss a lower one. Between HfO₂, Hf₀.₅Zr₀.₅O₂ and ZrO₂ on one electrode, beyond the usual shift between those films, 30% of the barriers differed by over 0.25 eV (14% of their mean), and the worst by 2.5 eV, which can reverse the change on switching. So such a difference may come from the face that was found, and not from the film or electrode."], "members": [{"member": "(001), 8 cation planes thick", "note": "Its cell has 80 Å², with an electrode strained by up to 5%.", "r²SCAN+rVV10": -0.034}, {"member": "(111), 6 cation planes thick", "note": "Its cell has 46 Å², with an electrode strained by up to 3%.", "r²SCAN+rVV10": -0.028}]}, {"quantity": "the field along the polarisation, in MV/cm", "methods_and_checks": ["Each is a shorted, periodic stack at 0 K, relaxed in r²SCAN+rVV10 in VASP from one domain, with interfaces that the learned potential PET-MAD proposed. The other methods are single points on that structure. The electrodes are strained onto the film, by amounts and in cells that can differ between members. An alloy is one ordered arrangement. A stack with an electrode of pure Fe, Co or Ni has collinear spin, and any other has no spin, even if it's magnetic. A barrier is the distance from the Fermi level to the film's band edge, extrapolated to its outermost cations along the straight line of the electrostatic potential at its middle's atoms, whose slope is the field. In a polar (001) fluorite that line is fitted with a tail from each face, which falls to 31% a plane, so its field is the one that the middle would have without the faces' distortions. A cubic electrode on a perovskite starts from one registry in both polarities, and otherwise each polarity has its own lowest interfaces. A change in their bonding can outweigh the imperfect screening, and reverse the sign. The barriers' changes on switching also miss our mark. Eight are a mean of 0.7 eV (130%) from measured ones, which is worse than guessing no change. SrRuO₃'s screening length on BaTiO₃ is 2.1 and 3.4 times two measured ones. An electrode twice as thick moved two stacks' changes by 0.05 eV (14 and 10%). Faces of nearly the same energy can have very different barriers, and the search can miss a lower one. Between HfO₂, Hf₀.₅Zr₀.₅O₂ and ZrO₂ on one electrode, beyond the usual shift between those films, 30% of the barriers differed by over 0.25 eV (14% of their mean), and the worst by 2.5 eV, which can reverse the change on switching. So such a difference may come from the face that was found, and not from the film or electrode."], "members": [{"member": "(001), 8 cation planes thick", "note": "Its cell has 80 Å², with an electrode strained by up to 5%.", "r²SCAN+rVV10": 2.67, "PBEsol": 2.51, "LDA": 2.46, "RPBE": 2.57, "TASK": 3.0}, {"member": "(111), 6 cation planes thick", "note": "Its cell has 46 Å², with an electrode strained by up to 3%.", "r²SCAN+rVV10": 1.54, "PBEsol": 1.31, "LDA": 1.34, "RPBE": 1.35, "TASK": 1.64}], "agreement": {"margin": 0.3, "all methods": {"on_each_member's_sign": {"agree": 2, "disagree": 0}, "on_each_pair's_order": {"agree": 1, "disagree": 0}}, "PBEsol against r²SCAN+rVV10": {"on_each_member's_sign": {"agree": 2, "disagree": 0}, "on_each_pair's_order": {"agree": 1, "disagree": 0}, "mean_difference": -0.195, "mean_absolute_difference_as_percent_of_the_mean_size": 9.3, "mean_absolute_difference_in_changes_between_members_as_percent_of_their_mean_size": 6.2}, "LDA against r²SCAN+rVV10": {"on_each_member's_sign": {"agree": 2, "disagree": 0}, "on_each_pair's_order": {"agree": 1, "disagree": 0}, "mean_difference": -0.205, "mean_absolute_difference_as_percent_of_the_mean_size": 9.7, "mean_absolute_difference_in_changes_between_members_as_percent_of_their_mean_size": 0.9}, "RPBE against r²SCAN+rVV10": {"on_each_member's_sign": {"agree": 2, "disagree": 0}, "on_each_pair's_order": {"agree": 1, "disagree": 0}, "mean_difference": -0.145, "mean_absolute_difference_as_percent_of_the_mean_size": 6.9, "mean_absolute_difference_in_changes_between_members_as_percent_of_their_mean_size": 8.0}, "TASK against r²SCAN+rVV10": {"on_each_member's_sign": {"agree": 2, "disagree": 0}, "on_each_pair's_order": {"agree": 1, "disagree": 0}, "mean_difference": 0.215, "mean_absolute_difference_as_percent_of_the_mean_size": 10.2, "mean_absolute_difference_in_changes_between_members_as_percent_of_their_mean_size": 20.4}}}]}